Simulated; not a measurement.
{"formula": "IrPdSb6", "space_group": "C2/m", "property": "Bader charges", "method": {"name": "r²SCAN+rVV10, with Bader's analysis of the density", "program": "our DFT code", "known_error": "In our tests on over 100 crystals, our DFT code's and VASP's mean charges of an element differed by 0.01 e in the median, and by about 0.3 e at most, in perchlorates, where our DFT code's match a calculation with all the electrons."}, "notes": ["Sites are numbered by element in the order of the structure's list, and are given only where an element's atoms differ by 0.05 e or more.", "A Bader charge is not an oxidation state: in a salt it's usually smaller, and in an alloy it also counts how the atoms share the space.", "Our own script averages the atoms' charges, and gives any maximum of the density on a bond between two like atoms of a non-metal or metalloid to those atoms.", "Electrons between the atoms, as in an electride, count as an atom's unless the density has a maximum there.", "The values leave out spin–orbit coupling."], "values": {"mean_charges_e": {"Ir": -0.87, "Pd": -0.52, "Sb": 0.23}, "charges_of_unlike_sites_e": {"Sb1": 0.17, "Sb2": 0.29, "Sb3": 0.23, "Sb4": 0.24}, "mean_basin_volumes_Å3": {"Ir": 22.9, "Pd": 20.1, "Sb": 26.9}}, "structure": {"cell": {"a": 13.189, "b": 9.356, "c": 9.382, "beta": 134.57}, "sites": [["Ir", "4e", 0.25, 0.25, 0], ["Pd", "4f", 0.25, 0.25, 0.5], ["Sb", "4i", 0.1531, 0, 0.3086], ["Sb", "4i", 0.1622, 0, 0.0111], ["Sb", "8j", 0.002, 0.3463, 0.8441], ["Sb", "8j", 0.1534, 0.1583, 0.6571]], "relaxed_in": "r²SCAN+rVV10", "starting_structure": "a calculated one from the Alexandria database"}, "ground_state": {"method": "r²SCAN+rVV10", "program": "our DFT code", "energy_above_hull_meV_per_atom": 42, "magnetic_order": "none"}, "run_times": {"this_property": ["Our DFT code, r²SCAN+rVV10 single point with Bader charges (16 atoms, 6×6×6 k-mesh): 20 s on 16 vCPUs (AMD EPYC)."]}}